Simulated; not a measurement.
{"formula": "NbFeRuGa", "space_group": "F-43m", "property": "relaxed structure and formation energy", "method": {"name": "r²SCAN", "program": "dft", "known_error": "On alloys and other crystals with few anions or none in our tests, it missed measured formation enthalpies by 0.05 eV per atom and volumes by 1.5% on average. Its competing phases and elements may have used one too. Put on one zero, their energies agreed within 0.13 meV per atom in nine of ten, but about one magnetic run in fifty ended in another state."}, "notes": ["A learned potential took the relaxation's first steps, and DFT finished it. No distortion of lower symmetry was looked for, except any that an order of spins or orbitals brings, so the crystal may be unstable against one.", "The hull is built from a list of measured and predicted phases of these elements, in the same method. Most of those were relaxed by a learned potential and then loosely by DFT, which in a few left the potential's cell as it was.", "In our tests the cohesive energies of 22 transition metals missed by 0.4 eV per atom on average, and a compound carries its elements' errors in proportion.", "Our list of phases has no other structure of this formula, so none was compared.", "r²SCAN puts the magnetic metals Cr, Fe and Co too low in energy beside many of their compounds, so one that has been made can seem unstable, most of all where that element is among its competing phases. In our tests, the formation energies of CoSb, Co₂P, Zr₂Co, HfCo₂, FeGe, FeSi and Cr₃Si lay about 0.1 to 0.2 eV per atom above measured ones, but those of Pt's alloys with Cr or Fe (CrPt₃, FePt, FePt₃ and Fe₃Pt) lay about as far below.", "Its gap is called direct or indirect in the zone of the magnetic cell, which is twice as large as the crystal's primitive cell and folds its bands.", "r²SCAN can choose the wrong magnetic order, or give one to a crystal that really has none."], "caution": "Some of these results are doubtful; see the notes after them.", "structure": {"cell": {"a": 6.042}, "sites": [["Nb", "4a", 0, 0, 0], ["Fe", "4c", 0.25, 0.25, 0.25], ["Ru", "4d", 0.75, 0.75, 0.75], ["Ga", "4b", 0.5, 0.5, 0.5]], "relaxed_in": "r²SCAN", "before_relaxation": {"source": "a calculated one from the Open Quantum Materials Database", "space_group": "F-43m", "cell": {"a": 6.079}, "sites": [["Nb", "4a", 0, 0, 0], ["Fe", "4c", 0.25, 0.25, 0.25], ["Ru", "4d", 0.75, 0.75, 0.75], ["Ga", "4b", 0.5, 0.5, 0.5]]}}, "values": {"formation_energy_eV_per_atom": -0.312, "energy_above_hull_meV_per_atom": 98, "cohesive_energy_eV_per_atom": 5.37, "band_gap_eV": 0.13, "gap_is_direct": false, "least_direct_gap_eV": 0.24, "density_g_per_cm3": 9.62, "volume_Å3_per_atom": 13.78, "magnetic_order": "antiferromagnetic", "kind_of_order_is_decided_in_this_method": true, "net_moment_μB_per_formula_unit": 0.0, "dimensions_of_bonding": 3, "is_polar": false, "nearest_neighbours_Å": {"Fe–Ga": 2.62, "Nb–Fe": 2.62, "Nb–Ru": 2.62}, "neighbours": {"Nb": "4 Fe at 2.62 Å, 4 Ru at 2.62 Å and 6 Ga at 3.02 Å", "Fe": "4 Nb at 2.62 Å, 4 Ga at 2.62 Å and 6 Ru at 3.02 Å", "Ru": "4 Nb at 2.62 Å, 4 Ga at 2.62 Å and 6 Fe at 3.02 Å", "Ga": "4 Fe at 2.62 Å, 4 Ru at 2.62 Å and 6 Nb at 3.02 Å"}, "lowest_mixture_of_other_formulas": [{"formula": "Ru2NbGa", "space_group": "Fm-3m", "share_of_atoms": 0.5, "formation_energy_eV_per_atom": -0.587, "structure_is_from": "the Materials Project"}, {"formula": "Fe5Ga", "space_group": "C2/m", "share_of_atoms": 0.25, "formation_energy_eV_per_atom": -0.09, "structure_is_by_analogy": true}, {"formula": "Nb3Ga2", "space_group": "P4/mbm", "share_of_atoms": 0.208, "formation_energy_eV_per_atom": -0.449, "structure_is_from": "the Materials Project"}, {"formula": "Fe", "share_of_atoms": 0.042}], "energy_above_that_mixture_meV_per_atom": 98}, "notes_on_the_results": {"notes": ["The formation energy is relative to bcc Nb, ferromagnetic bcc Fe, hcp Ru and α-Ga.", "Calculated moments can open a gap as narrow as this crystal's in one that is really a metal, as r²SCAN's do in TaSe₂, though a real gap may also be wider."]}, "run_times": {"relaxation_and_ground_state": ["The learned potential PET-OMat, first guess at the structure, which DFT may not use (4 atoms): 8 s on 4 vCPUs (Intel Xeon).", "r²SCAN single point, 16 runs: from 4 s (4 atoms, 7×7×7 k-mesh, light settings) to 65 s (16 atoms, 128 k-points, spin-polarised, light settings) on 4 vCPUs (AMD EPYC), summing to 4.3 min.", "r²SCAN relaxation, 4 runs (4 atoms): from 7 s (7×7×7 k-mesh, 5 steps) to 18 s (9×9×9 k-mesh, spin-polarised, 6 steps) on 4 vCPUs (AMD EPYC), summing to 50 s.", "r²SCAN relaxation, 3 runs (8 atoms, spin-polarised): from 9 s (196 k-points, 5 steps) to 29 s (294 k-points, 9 steps) on 16 vCPUs (AMD EPYC), summing to 67 s.", "r²SCAN single point, 2 runs (4 atoms, spin-polarised, light settings): 12 s (9×9×9 k-mesh) and 15 s (1,024 k-points) on 4 vCPUs (AMD EPYC).", "r²SCAN single point with band energies (8 atoms, 432 k-points, bands at 150 k-points, spin-polarised): 16 s on 16 vCPUs (AMD EPYC).", "r²SCAN single point with band energies, 2 runs (8 atoms, 432 k-points, spin-polarised): 32 s (bands at 3 k-points) and 34 s (bands at 20 k-points) on 4 vCPUs (AMD EPYC).", "Together these used 49 vCPU-minutes."]}}